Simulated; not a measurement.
{"formula": "Ba6RhO2", "space_group": "P-1", "property": "electric field gradients and quadrupole couplings", "method": {"name": "r²SCAN+rVV10", "program": "dft", "known_error": "In our tests on 74 crystals, 83 quadrupole couplings of various elements lay typically 10% from the measured ones, and within 25% four times in five, though small ones can be far off."}, "notes": ["The gradients are for atoms at rest. Vzz is the tensor's principal value of largest size. A coupling is the size of eQVzz/h, for the isotope's tabulated quadrupole moment Q (Stone, IAEA, INDC(NDS)-0833, 2021). A site's number counts its element's sites in the structure's order."], "caution": "Some of these results are doubtful; see the notes after them.", "values": {"sites": {"Ba1": {"Vzz_1e21_V_per_m2": -3.02, "asymmetry": 0.85, "isotope": "137Ba", "quadrupole_coupling_size_MHz": 17.2, "highest_NQR_line_MHz": 9.61}, "Ba2": {"Vzz_1e21_V_per_m2": -20.4, "asymmetry": 0.74, "isotope": "137Ba", "quadrupole_coupling_size_MHz": 116, "highest_NQR_line_MHz": 63.3}, "Ba3": {"Vzz_1e21_V_per_m2": 20.0, "asymmetry": 0.65, "isotope": "137Ba", "quadrupole_coupling_size_MHz": 114, "highest_NQR_line_MHz": 60.8}, "Ba4": {"Vzz_1e21_V_per_m2": -18.2, "asymmetry": 0.3, "isotope": "137Ba", "quadrupole_coupling_size_MHz": 104, "highest_NQR_line_MHz": 52.7}, "Ba5": {"Vzz_1e21_V_per_m2": 13.3, "asymmetry": 0.72, "isotope": "137Ba", "quadrupole_coupling_size_MHz": 76.1, "highest_NQR_line_MHz": 41.2}, "Ba6": {"Vzz_1e21_V_per_m2": -4.71, "asymmetry": 0.95, "isotope": "137Ba", "quadrupole_coupling_size_MHz": 26.9, "highest_NQR_line_MHz": 15.3}, "Rh": {"Vzz_1e21_V_per_m2": 2.63, "asymmetry": 0.34}, "O1": {"Vzz_1e21_V_per_m2": 0.8, "asymmetry": 0.44, "Vzz_axis": "at 76° to its shortest bond (to Ba)", "isotope": "17O", "quadrupole_coupling_size_MHz": 0.498, "highest_NQR_line_MHz": 0.144}, "O2": {"Vzz_1e21_V_per_m2": -0.98, "asymmetry": 0.79, "Vzz_axis": "at 21° to its shortest bond (to Ba)", "isotope": "17O", "quadrupole_coupling_size_MHz": 0.607, "highest_NQR_line_MHz": 0.166}}}, "structure": {"cell": {"a": 7.625, "b": 8, "c": 13.104, "alpha": 97.69, "beta": 90.47, "gamma": 93.42}, "sites": [["Ba", "2i", 0.1013, 0.2259, 0.4726], ["Ba", "2i", 0.1501, 0.3002, 0.1279], ["Ba", "2i", 0.171, 0.1149, 0.8192], ["Ba", "2i", 0.3264, 0.6825, 0.6991], ["Ba", "2i", 0.3442, 0.8179, 0.0101], ["Ba", "2i", 0.3924, 0.8182, 0.3873], ["Rh", "2i", 0.2542, 0.9641, 0.5816], ["O", "2i", 0.1571, 0.8076, 0.8466], ["O", "2i", 0.3248, 0.1293, 0.9985]], "relaxed_in": "r²SCAN+rVV10", "starting_structure": "a calculated one from the Alexandria database"}, "ground_state": {"method": "r²SCAN+rVV10", "program": "dft", "energy_above_hull_meV_per_atom": 95, "magnetic_order": "none", "kind_of_order_is_decided_in_this_method": false}, "notes_on_the_results": {"notes": ["By Löwdin's projections, O1's p orbital along the axis of Vzz holds 1.65 electrons, and the two across it 1.66 each on average; O2's p orbital along the axis of Vzz holds 1.66 electrons, and the two across it 1.65 each on average. These counts move charge from anions to cations, so they compare only between sites with like neighbours, and to about 0.03 electron. In our tests an imbalance of under 0.2 electron followed the gradient poorly.", "At Ba1, Ba2, Ba3, Ba4, Ba5, Ba6 and Rh, a coarser mesh of k-points may change the gradient by up to a quarter, or by 0.04 × 10²¹ V/m² where it is small.", "Where the asymmetry is near 1, Vzz's sign and axis say little.", "The remaining notes are on the crystal's structure and ground state.", "A rougher run with a net moment of 2 μB held in the primitive cell lay 7.5 meV per atom lower, so a state with moments probably lies lower."]}, "run_times": {"this_property": ["r²SCAN+rVV10 single point with electric field gradients, 2 runs (18 atoms): 42 s (280 k-points) and 49 s (120 k-points) on 16 vCPUs.", "r²SCAN+rVV10 single point (18 atoms, 120 k-points): 65 s on 16 vCPUs (Intel Xeon).", "Together these used 42 vCPU-minutes."]}}